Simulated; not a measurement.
{"formula": "Sn3GeO5", "space_group": "P2_1", "property": "effective masses", "method": {"name": "r²SCAN without spin–orbit coupling or phonons, as the bare bands' conductivity masses, averaged over each edge's carriers at 300 K", "program": "The DFT code and BoltzTraP2 26.3.1", "known_error": "In our tests against HSE06 with spin–orbit coupling, r²SCAN's mean masses were 8% off for the electrons of 12 semiconductors and 13% off for the holes of nine, which were mostly too light."}, "notes": ["A carrier's mass is the harmonic mean over directions.", "The distance to the next band is the least at one k-point, among the states within 0.1 eV of the edge.", "Spin–orbit coupling on its heavy atoms can change the masses markedly.", "Coordinates of k are in the reciprocal axes of the conventional cell.", "The remaining notes are on the crystal's structure and ground state.", "The gap in r²SCAN is typically 20 to 30% too narrow, by our tests."], "values": {"electron_mass_mₑ": 0.8, "electron_masses_by_direction_mₑ": {"at 10° from the normal to the ab plane": 0.56, "at 10° from a": 0.7, "along b": 1.8}, "electron_density_of_states_mass_mₑ": 1.4, "effective_density_of_conduction_states_at_300_K_per_cm3": 4.2e+19, "conduction_bottom_at": "near k = (0.2, 0, 0.25)", "distance_to_the_next_conduction_band_eV": 0.18, "hole_mass_mₑ": 0.9, "hole_masses_by_direction_mₑ": {"at 2° from a": 0.69, "along b": 0.88, "at 2° from the normal to the ab plane": 1.3}, "hole_density_of_states_mass_mₑ": 0.89, "effective_density_of_valence_states_at_300_K_per_cm3": 2.1e+19, "valence_top_at": "zone-boundary point k = (0, 0, 0.5)", "distance_to_the_next_valence_band_eV": 0.66}, "structure": {"cell": {"a": 5.392, "b": 10.031, "c": 5.498, "beta": 93.49}, "sites": [["Sn", "2a", 0.0002, 0, 0.0042], ["Sn", "2a", 0.0592, 0.7475, 0.5074], ["Sn", "2a", 0.4724, 0.2474, 0.0554], ["Ge", "2a", 0.4535, 0.0237, 0.5594], ["O", "2a", 0.1711, 0.6674, 0.8574], ["O", "2a", 0.2388, 0.5762, 0.3614], ["O", "2a", 0.2818, 0.0888, 0.799], ["O", "2a", 0.3212, 0.094, 0.2869], ["O", "2a", 0.4235, 0.8492, 0.5583]], "relaxed_in": "r²SCAN", "starting_structure": "a calculated one from the Open Quantum Materials Database"}, "ground_state": {"method": "r²SCAN", "program": "dft", "energy_above_hull_meV_per_atom": 90, "magnetic_order": "none"}, "run_times": {"this_property": ["r²SCAN single point with band energies, 6 runs (18 atoms, 36 k-points): from 13 s (bands at 62 k-points) to 54 s (bands at 320 k-points) on 16 vCPUs (AMD EPYC), summing to 2.9 min.", "r²SCAN single point with band energies (18 atoms, 36 k-points, bands at 1 k-point): 11 s on 4 vCPUs (AMD EPYC).", "BoltzTraP2, band interpolation and Boltzmann transport (18 atoms, 4 bands, 601 irreducible k-points): 25 s on 4 vCPUs (AMD EPYC).", "Together these used 49 vCPU-minutes."]}}